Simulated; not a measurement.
{"formula": "Pt3CuSi5", "space_group": "C2/c", "property": "relaxed structure and formation energy", "method": {"name": "r²SCAN", "program": "dft", "known_error": "On alloys and other crystals with few anions or none in our tests, it missed measured formation enthalpies by 0.05 eV per atom and volumes by 1.5% on average. Its competing phases and elements may have used any of our builds. Put on one zero, their energies agreed within 0.13 meV per atom in nine of ten, but about one magnetic run in fifty ended in another state."}, "notes": ["A learned potential took the relaxation's first steps, and DFT finished it. No distortion of lower symmetry was looked for, except any that an order of spins or orbitals brings, so the crystal may be unstable against one.", "The values with spin–orbit coupling rest on a further run, with no atom moved. All the others leave it out.", "The hull is built from a list of measured and predicted phases of these elements, in the same method. Most of those were relaxed by a learned potential and then loosely by DFT, which in a few left the potential's cell as it was.", "In our tests the cohesive energies of 22 transition metals missed by 0.4 eV per atom on average, and a compound carries its elements' errors in proportion.", "The states at the Fermi level are averaged over about 0.1 eV.", "A label such as Pt1 counts that element's sites, in the structure's order.", "The formation energy is relative to fcc Pt, fcc Cu and diamond Si.", "Our list of phases has no other structure of this formula, so none was compared."], "structure": {"cell": {"a": 13.057, "b": 5.802, "c": 7.782, "beta": 106.79}, "sites": [["Pt", "4a", 0, 0, 0], ["Pt", "8f", 0.1777, 0.4849, 0.3393], ["Cu", "4e", 0, 0.6981, 0.25], ["Si", "4e", 0, 0.2652, 0.25], ["Si", "8f", 0.1604, 0.2424, 0.5895], ["Si", "8f", 0.1626, 0.2386, 0.0734]], "relaxed_in": "r²SCAN", "before_relaxation": {"source": "a guess, made by putting other elements into another crystal's structure, and relaxing or resizing it with learned potentials", "space_group": "C2/c", "cell": {"a": 12.943, "b": 5.724, "c": 7.997, "beta": 108.1}, "sites": [["Pt", "4a", 0, 0, 0], ["Pt", "8f", 0.1759, 0.483, 0.3377], ["Cu", "4e", 0, 0.7166, 0.25], ["Si", "4e", 0, 0.2579, 0.25], ["Si", "8f", 0.1599, 0.2522, 0.5893], ["Si", "8f", 0.163, 0.2466, 0.0721]]}}, "values": {"formation_energy_eV_per_atom": -0.449, "energy_above_hull_meV_per_atom": 22, "cohesive_energy_eV_per_atom": 5.37, "band_gap_eV": 0.0, "states_at_fermi_level_per_eV_per_atom": 0.27, "unenhanced_sommerfeld_coefficient_mJ_per_K2_per_mol_of_atoms": 0.64, "density_g_per_cm3": 9.29, "volume_Å3_per_atom": 15.68, "magnetic_order": "none", "formation_energy_with_spin_orbit_eV_per_atom": -0.451, "band_gap_with_spin_orbit_eV": 0.0, "states_at_fermi_level_with_spin_orbit_per_eV_per_atom": 0.26, "dimensions_of_bonding": 3, "is_polar": false, "nearest_neighbours_Å": {"Pt–Si": 2.42, "Cu–Si": 2.51}, "neighbours": {"Pt1": "6 Si (2 at 2.45, 2 at 2.46 and 2 at 2.48 Å) and 2 Cu at 2.62 Å", "Pt2": "7 Si at 2.42 to 2.56 Å and 1 Cu at 2.54 Å", "Cu": "5 Si (1 at 2.51, 2 at 2.75 and 2 at 2.81 Å) and 4 Pt (2 at 2.54 and 2 at 2.62 Å)", "Si1": "4 Pt (2 at 2.48 and 2 at 2.56 Å), 1 Cu at 2.51 Å and 4 Si (2 at 2.85 and 2 at 2.86 Å)", "Si2": "4 Pt at 2.42 to 2.47 Å, 1 Cu at 2.75 Å and 2 Si at 2.79 and 2.86 Å", "Si3": "4 Pt (1 at 2.46, 1 at 2.47 and 2 at 2.48 Å), 3 Si (1 at 2.79, 1 at 2.84 and 1 at 2.85 Å) and 1 Cu at 2.81 Å"}, "shortest_distances_of_other_pairs_Å": {"Pt–Pt": 3.81}, "lowest_mixture_of_other_formulas": [{"formula": "PtSi", "space_group": "Pnma", "share_of_atoms": 0.667, "formation_energy_eV_per_atom": -0.69, "structure_is_from": "the Materials Project"}, {"formula": "Si", "share_of_atoms": 0.194}, {"formula": "Cu4Si", "space_group": "P2_13", "share_of_atoms": 0.139, "formation_energy_eV_per_atom": -0.081, "structure_is_from": "our own calculations"}], "energy_above_that_mixture_meV_per_atom": 22}, "notes_on_the_results": {"notes": ["No lower state came from starting with parallel spins.", "Its electrons could fill whole bands, but these overlap the next by at least 1.41 eV."]}, "run_times": {"relaxation_and_ground_state": ["The learned potential PET-MAD, first guess at the structure, which DFT may not use (18 atoms): 13 s on 4 vCPUs (AMD EPYC).", "r²SCAN single point (18 atoms, 36 k-points, spin-polarised): 18 s on 4 vCPUs (AMD EPYC).", "r²SCAN single point, 4 runs (18 atoms): from 6 s (120 k-points, light settings) to 16 s (360 k-points) on 16 vCPUs (AMD EPYC), summing to 49 s.", "r²SCAN relaxation, 2 runs (18 atoms): 18 s (135 k-points, 7 steps) and 46 s (360 k-points, 5 steps) on 16 vCPUs (AMD EPYC).", "r²SCAN single point with band energies (18 atoms, 192 k-points, bands at 238 k-points): 32 s on 16 vCPUs (AMD EPYC).", "r²SCAN single point with density of states (18 atoms, 75 k-points, 600-point k-mesh for the density of states): 16 s on 16 vCPUs (AMD EPYC).", "r²SCAN+SOC single point with density of states (18 atoms, 75 k-points, 600-point k-mesh for the density of states): 81 s on 16 vCPUs (AMD EPYC).", "Together these used 67 vCPU-minutes."]}}